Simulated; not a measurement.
{"formula": "IrAsO4", "space_group": "I4_1md", "property": "magnetic ground state among collinear orders", "method": {"name": "r²SCAN", "program": "dft", "known_error": "On oxides and halides that come out as metals without a U in our tests, it told rightly whether a magnet has a net moment or is an antiferromagnet in 25 of 44, and gave moments to 32 of 38 that have no magnetic order. Its competing phases and elements may have used any of our builds. Put on one zero, their energies agreed within 0.13 meV per atom in nine of ten, but about one magnetic run in fifty ended in another state."}, "notes": ["The values leave out spin–orbit coupling."], "structure": {"cell": {"a": 6.388, "c": 6.035}, "sites": [["Ir", "4a", 0, 0, 0], ["As", "4a", 0, 0, 0.4902], ["O", "8b", 0, 0.1872, 0.2608], ["O", "8b", 0, 0.1906, 0.7271]], "relaxed_in": "r²SCAN", "starting_structure": "a calculated one from the Alexandria database"}, "values": {"magnetic_order": "none", "kind_of_order_is_decided_in_this_method": true, "net_moment_μB_per_formula_unit": 0.0}, "ground_state": {"method": "r²SCAN", "program": "dft", "energy_above_hull_meV_per_atom": 100}, "notes_on_the_results": {"notes": ["No lower state came from starting with parallel or opposed spins. The first, coarse run had moments, which died in the relaxation.", "Spin–orbit coupling takes the ground state's density of states at the Fermi level from 0.28 to 0.18 per eV per atom."]}}